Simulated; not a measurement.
{"formula": "La2CoPtO6", "space_group": "P2_1/c", "property": "dielectric response", "method": {"name": "r²SCAN+U (U = 2.3 eV on Co) finite displacements for the vibrations and the Born charges, by forces and Berry phases, and HSE06 perturbation theory for the electronic permittivity, at 0 K, in its magnetic order", "program": "dft", "known_error": "In our tests of this method on magnetic insulators in which HSE06 gave a value, most of them with a U, the electronic permittivity was typically 5% from the measured one (12 crystals, whose mean errors reached 10%), and the static one typically 7% (15, many measured at room temperature, whose mean errors reached 21%)."}, "notes": ["The indices and the reflectance, at normal incidence, hold well below the gap and above the vibrations, and the polarisability is by Clausius and Mossotti's relation. A single permittivity is a mean over directions, and the single index and the reflectance follow from the mean electronic permittivity. The principal indices are listed lowest first, and the birefringence is their spread.", "Tensors have x along a and y in the plane of a and b, and a Born tensor is that of the atom at its site's listed position, with a row for each direction of the field. An element's sites are numbered in the structure's order.", "The listed frequencies are harmonic, at Γ and transverse, with each degenerate set given once. Stability away from Γ wasn't calculated.", "The values leave out spin–orbit coupling.", "The remaining notes are on the crystal's structure and ground state.", "In our tests on oxides, the gap in r²SCAN with a U missed measured ones by 0.5 eV on average, and was about as often too wide as too narrow.", "r²SCAN+U can choose the wrong magnetic order, or give one to a crystal that really has none."], "caution": "Some of these results are doubtful; see the notes after them.", "structure": {"cell": {"a": 5.576, "b": 5.719, "c": 9.688, "beta": 125.13}, "sites": [["La", "4e", 0.2385, 0.0482, 0.7501], ["Co", "2a", 0, 0, 0], ["Pt", "2d", 0.5, 0, 0.5], ["O", "4e", 0.1611, 0.2022, 0.4543], ["O", "4e", 0.251, 0.7105, 0.4518], ["O", "4e", 0.3403, 0.024, 0.2521]], "relaxed_in": "r²SCAN+U (U = 2.3 eV on Co)", "starting_structure": "a calculated one from the Open Quantum Materials Database"}, "values": {"static_permittivity": 18.6, "electronic_permittivity": 5.41, "ionic_permittivity": 13.1, "refractive_index": 2.33, "principal_refractive_indices": [2.312, 2.332, 2.335], "birefringence": 0.024, "reflectance_below_the_gap": 0.159, "electronic_polarisability_Å3_per_formula_unit": 18.0, "static_permittivity_tensor": [[18.6, 0, -0.1], [0, 18.5, 0], [-0.1, 0, 18.6]], "electronic_permittivity_tensor": [[5.4, 0, 0.05], [0, 5.44, 0], [0.05, 0, 5.39]], "born_charges_e": [{"site": "La", "mean": 4.33, "tensor": [[4.48, 0.33, 0.25], [0.26, 4.32, 0.05], [-0.15, 0.3, 4.19]]}, {"site": "Co", "mean": 2.52, "tensor": [[2.36, 0.23, -0.31], [-0.22, 2.68, 0.24], [0.31, 0.27, 2.53]]}, {"site": "Pt", "mean": 2.49, "tensor": [[2.47, 0.18, 0.21], [-0.01, 2.48, -0.05], [-0.09, -0.03, 2.53]]}, {"site": "O1", "mean": -2.27, "tensor": [[-2.62, 0.45, -0.17], [0.52, -2.29, 0.11], [-0.16, -0.01, -1.92]]}, {"site": "O2", "mean": -2.28, "tensor": [[-2.14, -0.56, -0.29], [-0.44, -2.85, -0.43], [-0.2, -0.31, -1.87]]}, {"site": "O3", "mean": -2.28, "tensor": [[-2.14, 0.28, 0.27], [0.27, -1.77, 0.14], [0.4, 0.11, -2.94]]}], "infrared_active_frequencies_cm-1": [78, 112, 118, 128, 129, 133, 141, 143, 153, 205, 218, 220, 228, 235, 249, 269, 280, 288, 290, 331, 337, 387, 404, 404, 412, 451, 452, 536, 538, 553, 554, 555, 572], "permittivity_that_each_adds": [0.0, 0.52, 0.24, 0.47, 0.3, 2.65, 1.9, 1.42, 0.21, 0.13, 0.25, 0.4, 0.19, 0.03, 0.15, 0.0, 0.35, 0.38, 0.02, 0.97, 0.01, 0.0, 0.0, 0.43, 0.72, 0.02, 0.05, 0.0, 0.49, 0.36, 0.0, 0.44, 0.03], "other_optical_frequencies_cm-1": [90, 93, 134, 135, 152, 153, 181, 196, 212, 241, 258, 297, 327, 358, 370, 376, 380, 447, 562, 564, 568, 594, 616, 616], "highest_polar_longitudinal_frequency_cm-1": 647}, "ground_state": {"method": "r²SCAN+U", "program": "dft", "energy_above_hull_meV_per_atom": 0, "magnetic_order": "antiferromagnetic"}, "notes_on_the_results": {"notes": ["Perturbation theory here doesn't take r²SCAN with spin, so the electronic permittivity is HSE06's, on the same structure. The field's k-mesh was a little too coarse. So HSE06's response is corrected by half of the change that PBEsol+U shows from that mesh to a converged one, since HSE06's electronic permittivity changed by about that share in our tests. Uncorrected, the mean electronic permittivity is 5.37.", "Of the 13.1 that the ions add to the mean permittivity, 2.65 comes from the vibration at 133 cm⁻¹ (kinetic energy 54% La and 33% Pt), 1.90 from that at 141 cm⁻¹ (54% La, 25% Pt and 11% Co) and 1.42 from that at 143 cm⁻¹ (42% La, 36% Pt and 15% Co). The lowest vibration that adds 0.1 or more is at 112 cm⁻¹ (66% La and 23% Pt), and adds 0.52. The polar vibrations' mean frequency, weighted by what each adds and taken over inverse squares, is 165 cm⁻¹.", "The lowest optical vibration's kinetic energy is 76% La and 15% Pt, and the highest one's 100% O.", "The structure's symmetry forbids piezoelectricity.", "For comparison, the crystal was relaxed again and calculated wholly in PBEsol, with a U of 3.32 eV on Co. Its volume there is 1.9% smaller. That gives a mean electronic permittivity of 6.93 and a static one of 20.1, with the lowest vibration at 76 cm⁻¹. That relaxation, and any run in PBEsol with phonons or Berry phases, count in this record's times, but not in its values."]}, "run_times": {"this_property": ["r²SCAN+U finite-difference Γ-point phonons with their ground state (40 atoms, 32 k-points, spin-polarised): 3.1 h on 16 vCPUs (AMD EPYC).", "r²SCAN+U single point with Berry-phase polarisation, 31 runs (40 atoms, 45 k-points, spin-polarised): 5.8 to 16 min each on 16 vCPUs, summing to 4.6 h.", "HSE06 single point (40 atoms, 12 k-points, spin-polarised): 25 min on 16 vCPUs (AMD EPYC).", "HSE06 DFPT permittivity and Born charges with their ground state (40 atoms, 12 k-points, spin-polarised): 72 min on 32 vCPUs (AMD EPYC).", "PBEsol+U single point, 2 runs (40 atoms, 16 k-points, spin-polarised): 47 to 95 s each on 4 vCPUs (AMD EPYC).", "PBEsol+U single point, 2 runs (40 atoms, 80 k-points, spin-polarised): 40 to 50 s each on 16 vCPUs (AMD EPYC).", "PBEsol+U search for the lowest filling of the orbitals (40 atoms, 9 k-points, spin-polarised, light settings): 3.1 min on 4 vCPUs (AMD EPYC).", "PBEsol+U single point with band energies, 6 runs (40 atoms, 80 k-points, spin-polarised): from 48 s (bands at 17 k-points) to 91 s (bands at 61 k-points) on 16 vCPUs (AMD EPYC), summing to 7.3 min.", "PBEsol+U DFPT permittivity and Born charges with their ground state (40 atoms, 12 k-points, spin-polarised): 8.8 min on 16 vCPUs (AMD EPYC).", "PBEsol+U DFPT permittivity and Born charges with their ground state (40 atoms, 32 k-points, 128-point k-mesh for the field's response in a reduced basis, spin-polarised): 12 min on 32 vCPUs (AMD EPYC).", "PBEsol+U relaxation (40 atoms, 16 k-points, spin-polarised, 6 steps): 45 s on 16 vCPUs (AMD EPYC).", "PBEsol+U DFPT Γ-point phonons, permittivity and Born charges with their ground state (40 atoms, 32 k-points, 128-point k-mesh for the field's response in a reduced basis, spin-polarised): 2.5 h on 32 vCPUs (AMD EPYC).", "Together these used 260 vCPU-hours."]}}